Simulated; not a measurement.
{"formula": "Tl3CrSb3S8", "space_group": "R-3m", "property": "magnetic ground state among collinear orders", "method": {"name": "r²SCAN+rVV10", "program": "dft", "known_error": "On metals of V to Ni other than oxides and halides in our tests, it told rightly whether a magnet has a net moment or is an antiferromagnet in 82 of 96, made strong magnets' net moments 14% too large on average, and gave moments to 13 of 22 that have no magnetic order. Its competing phases and elements may have used any of our builds. Put on one zero, their energies agreed within 0.13 meV per atom in nine of ten, but about one magnetic run in fifty ended in another state."}, "notes": ["The moments are spins alone, and a site's is that within a sphere whose radius is about 0.4 of its atom's shortest bond.", "A label such as S1 counts that element's sites, in the structure's order.", "The values with spin–orbit coupling rest on a further run, with no atom moved and the spins started along c. All the others leave it out.", "The polarisation is averaged over about 0.1 eV.", "Moments that are too large can reverse the polarisation's sign, as they do in iron.", "In our tests, without rVV10, r²SCAN made most magnetic metals' net moments too large, a few by over half. A weak moment can be several times too large, and even a large one may not be real.", "Without a U, r²SCAN+rVV10 can turn an insulating sulfide or selenide with moments into a metal, as r²SCAN did GaV₄S₈ in our tests, though most such metals had no gap in HSE06 either."], "caution": "Some of these results are doubtful; see the notes after them.", "structure": {"cell": {"a": 7.659, "c": 22.325}, "sites": [["Tl", "9d", 0.5, 0, 0.5], ["Cr", "3a", 0, 0, 0], ["Sb", "9e", 0.5, 0, 0], ["S", "6c", 0, 0, 0.2632], ["S", "18h", 0.1523, 0.8477, 0.0631]], "relaxed_in": "r²SCAN+rVV10", "starting_structure": "a calculated one from the Alexandria database"}, "values": {"magnetic_order": "ferromagnetic", "kind_of_order_is_decided_in_this_method": true, "net_moment_μB_per_formula_unit": 2.0, "magnetisation_T": 0.062, "site_moments_μB": {"Cr": 2.64, "S1": -0.06, "S2": -0.09}, "spin_polarisation_at_fermi_level_percent": 83, "with_spin_orbit": {"sizes_of_spin_moments_μB": {"Cr": 2.65}, "net_spin_moment_μB_per_formula_unit": 2.01}, "without_it_on_the_same_k_points": {"sizes_of_spin_moments_μB": {"Cr": 2.64}, "net_spin_moment_μB_per_formula_unit": 2.01}, "list_of_orders": [{"order": "parallel spins", "energy_meV_per_magnetic_atom": 0}, {"order": "spins opposed in none of the Cr–Cr pairs at 7.66 Å and half at 8.66 Å", "energy_meV_per_magnetic_atom": 30}, {"order": "spins opposed in none of the Cr–Cr pairs at 7.66 Å and all at 8.66 Å", "energy_meV_per_magnetic_atom": 37}, {"order": "spins opposed in 2/3 of the Cr–Cr pairs at 7.66 Å and 2/3 at 8.66 Å", "energy_meV_per_magnetic_atom": 43}]}, "ground_state": {"method": "r²SCAN+rVV10", "program": "dft", "energy_above_hull_meV_per_atom": 73}, "notes_on_the_results": {"notes": ["By their coarse meshes of k-points, the list's energies can be several meV off.", "This is the lowest state found from eight collinear starts. The list's distances and energies, per Cr, are from rougher runs with fewer k-points, on the structure relaxed from parallel spins. With the two compared states relaxed and with the full k-points, the best other state of short period (spins opposed in none of the pairs at 7.66 Å and all at 8.66 Å) lies 36 meV per Cr higher. An order that turns over less often, as with two layers up and two down, or unevenly, as with one spin in four, lies closer to parallel spins, at +30 meV per Cr in the rougher runs, but isn't counted as the best other state. The list leaves out further states, from +51 up.", "The minority spin has a gap of 0.33 eV, with the Fermi level within 0.05 eV of its lower edge."]}}